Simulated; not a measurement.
{"formula": "Nd2Ti2O7", "space_group": "P2_1", "property": "relaxed structure and ground state", "method": {"name": "r²SCAN+D3", "program": "our DFT code", "in_general": "The crystal is relaxed with density functional theory in our DFT code, a plane-wave PAW code, using r²SCAN+D3, with spin. That is r²SCAN, a meta-GGA functional, with the D3(BJ) correction for dispersion forces. DFT starts from a learned potential's guess (PET-MAD or PET-OMat) where that lies near the starting structure, and from the starting structure too where the guess goes far. A few collinear magnetic orders are tried wherever a moment survives, and the relaxation keeps the starting symmetry unless such an order lowers it. All this is at 0 K, for perfectly ordered crystals, without zero-point energy, spin–orbit coupling or a Hubbard U. D3 adds an attraction between pairs of atoms, whose strength goes by their elements and their numbers of neighbours. It is used with Becke–Johnson damping and without its three-body term. D4 has one, but its pair terms differ too, since they depend on charges and have other fitted numbers. In the binding between layers, chains or molecules, that difference outweighed the triples in about half of 38 crystals that we compared. For some elements the pairs' strength can change abruptly with the number of neighbours, which put steps of up to 75 meV per atom in the energies of their measured crystals as we scaled the cells. Such steps turned up with Cr, Mn, Fe, Co, Ni, Ge, Mo, Tc, Ru, Pd, In, Sn, W, Re, Tl and Pb, though seldom with some of them.", "caveats": ["Holding 4f in the core leaves false steps in formation energy. Beyond La's own error against measurement, our sesquioxides in plain r²SCAN are bound too weakly by 0.4 eV for each Pr, 0.25 for Nd and 0.1 for Sm, and too strongly by up to 0.1 for Tb to Er and 0.2 for Tm.", "The steps are smaller in alloys. The energy above competing phases mostly cancels these steps. A frozen 4f shell overstates the lanthanides' contraction. In our r²SCAN tests against measured cells, insulators' volumes were typically 2% too large with Pr or Nd and 1 to 2% too small with Dy to Tm, against 0.5% too large with Y, La or Lu.", "Our PAW files hold the 4f electrons of Nd in the core, as those of a trivalent ion, so its 4f moments and levels are left out unless a method treats that shell by name."]}, "notes": ["Nd is calculated as trivalent, with its 4f electrons held in the core, so their moment and levels are left out. Its PAW file is pslibrary's, regenerated by Quantum ESPRESSO 7.5's atomic code with an added f projector that was set by agreement with VASP.", "Holding 4f in the core leaves false steps in formation energy. Beyond La's own error against measurement, our sesquioxides in plain r²SCAN are bound too weakly by 0.4 eV for each Pr, 0.25 for Nd and 0.1 for Sm, and too strongly by up to 0.1 for Tb to Er and 0.2 for Tm. Gd's and Lu's, with 4f in the valence, are 0.15 and 0.2 too weak on that scale. The steps are smaller in alloys. The energy above competing phases mostly cancels these steps. A frozen 4f shell overstates the lanthanides' contraction. In our r²SCAN tests against measured cells, insulators' volumes were typically 2% too large with Pr or Nd and 1 to 2% too small with Dy to Tm, against 0.5% too large with Y, La or Lu."], "structure": {"cell": {"a": 7.659, "b": 5.47, "c": 13.038, "beta": 98.52}, "sites": [["Nd", "2a", 0.1453, 0, 0.0727], ["Nd", "2a", 0.229, 0.5959, 0.4096], ["Nd", "2a", 0.2813, 0.1071, 0.6206], ["Nd", "2a", 0.3508, 0.568, 0.883], ["Ti", "2a", 0.0314, 0.5921, 0.6194], ["Ti", "2a", 0.0736, 0.0674, 0.8206], ["Ti", "2a", 0.4146, 0.56, 0.1741], ["Ti", "2a", 0.4719, 0.0939, 0.3781], ["O", "2a", 0.0228, 0.9084, 0.6832], ["O", "2a", 0.0423, 0.332, 0.519], ["O", "2a", 0.0784, 0.7996, 0.9063], ["O", "2a", 0.1163, 0.3958, 0.7278], ["O", "2a", 0.1301, 0.2846, 0.9291], ["O", "2a", 0.1742, 0.6595, 0.1959], ["O", "2a", 0.2228, 0.0407, 0.3909], ["O", "2a", 0.2729, 0.6809, 0.5921], ["O", "2a", 0.3271, 0.002, 0.8064], ["O", "2a", 0.3736, 0.2773, 0.1108], ["O", "2a", 0.4092, 0.7685, 0.0581], ["O", "2a", 0.433, 0.4124, 0.3183], ["O", "2a", 0.4679, 0.3329, 0.5207], ["O", "2a", 0.4977, 0.3999, 0.7308]], "relaxed_in": "r²SCAN+D3", "starting_structure": "a measured one from the Crystallography Open Database", "before_relaxation": {"space_group": "P2_1", "cell": {"a": 7.675, "b": 5.464, "c": 13.002, "beta": 98.52}, "sites": [["Nd", "2a", 0.1452, 0, 0.075], ["Nd", "2a", 0.2282, 0.5898, 0.4069], ["Nd", "2a", 0.2805, 0.0981, 0.6186], ["Nd", "2a", 0.3513, 0.5608, 0.887], ["Ti", "2a", 0.0334, 0.5855, 0.6184], ["Ti", "2a", 0.0757, 0.0625, 0.8209], ["Ti", "2a", 0.4148, 0.5558, 0.1749], ["Ti", "2a", 0.4702, 0.0869, 0.3793], ["O", "2a", 0.0253, 0.9017, 0.6845], ["O", "2a", 0.0409, 0.3184, 0.5204], ["O", "2a", 0.0774, 0.7931, 0.906], ["O", "2a", 0.1133, 0.3896, 0.7285], ["O", "2a", 0.1269, 0.2816, 0.9298], ["O", "2a", 0.1746, 0.6526, 0.1954], ["O", "2a", 0.2248, 0.0368, 0.3923], ["O", "2a", 0.2725, 0.6719, 0.5911], ["O", "2a", 0.326, 0.0028, 0.8067], ["O", "2a", 0.3756, 0.2769, 0.1078], ["O", "2a", 0.4073, 0.7676, 0.0586], ["O", "2a", 0.4338, 0.4062, 0.3188], ["O", "2a", 0.4694, 0.3203, 0.519], ["O", "2a", 0.4999, 0.3955, 0.7305]]}}, "values": {"volume_Å3_per_atom": 12.28, "density_g_per_cm3": 6.1, "formation_energy_eV_per_atom": -3.63, "band_gap_eV": 3.36, "least_direct_gap_eV": 3.36, "magnetic_order_without_4f_moments": "none"}, "measured": ["Measured at 293 K: a = 7.675 Å, b = 5.464 Å, c = 13.002 Å and β = 98.52° (Ishizawa et al., Acta Crystallographica E, 2013; COD 2237725). The relaxed volume is 0.2% larger. In the measured cell, the relaxed fractional coordinates put every atom within 0.06 Å of its measured place."], "notes_on_the_results": {"notes": ["Relaxed Nd₂Ti₂O₇: space group P2_1, 44 atoms in the primitive cell, 12.28 Å³ per atom, 6.10 g/cm³", "Neighbours: Nd1 has 7 O at 2.31 to 2.45 Å. Nd2 has 9 O at 2.33 to 2.78 Å [1 more O at 3.05 Å]. Nd3 has 9 O (8 at 2.36 to 2.58 and 1 at 2.98 Å) [3 more O at 3.16 to 3.22 Å]. Nd4 has 8 O at 2.39 to 2.67 Å [1 more O at 3.25 Å]. Ti1, Ti3 and Ti4 have 6 O (5 at 1.76 to 2.03 and 1 at 2.23 to 2.28 Å) [TiO₆ octahedron, uneven bonds, angles 78 to 104°]. Ti2 has 6 O at 1.84 to 2.22 Å [TiO₆ octahedron, uneven bonds, angles 82 to 102°]. O1, O8, O9 and O12 have 2 Ti at 1.91 to 2.03 Å (136 to 157° apart) and 2 Nd at 2.33 to 2.57 Å. O2 and O13 have 2 Ti (1 at 1.94 to 1.95 and 1 at 2.23 to 2.28 Å) and 3 Nd at 2.41 to 2.73 Å. O3, O5 and O11 have 1 Ti at 1.84 to 1.89 Å and 3 Nd at 2.41 to 2.51 Å. O4 and O14 have 2 Ti (1 at 1.82 and 1 at 2.22 to 2.28 Å) (147° apart) and 2 Nd at 2.56 to 2.67 Å. O6 has 2 Ti at 1.94 and 1.98 Å (146° apart) and 2 Nd at 2.45 and 2.78 Å. O7 has 2 Ti at 1.95 and 1.96 Å (161° apart) and 3 Nd (1 at 2.44, 1 at 2.98 and 1 at 3.05 Å). O10 has 1 Ti at 1.76 Å and 2 Nd at 2.31 and 2.39 Å. The shortest Nd–Ti distance is 3.26 Å, Ti–Ti 3.66 Å and Nd–Nd 3.81 Å.", "Formation energy: −3.630 eV per atom, from double hcp Nd (space group P6_3/mmc), ω-Ti (space group P6/mmm; r²SCAN+D3 puts this form 22 meV per atom lower than hcp Ti) and O₂ molecules.", "Magnetism: no moments survive from a start with parallel spins. Nd's 4f moment is left out, since its 4f electrons are held in the core.", "Band gap (r²SCAN+D3): 3.36 eV, direct, at Γ."]}, "run_times": {"this_calculation": ["The learned potential PET-OMat, first guess at the structure, which DFT may not use (44 atoms): 14 s on 4 vCPUs (AMD EPYC).", "Our DFT code, r²SCAN+D3 single point, 2 runs (44 atoms): 17 s (18 k-points, spin-polarised) and 32 s (80 k-points) on 16 vCPUs (AMD EPYC).", "Our DFT code, r²SCAN+D3 relaxation (44 atoms, 18 k-points, 7 steps): 24 s on 16 vCPUs (AMD EPYC).", "Our DFT code, r²SCAN+D3 single point with band energies, 2 runs (44 atoms, 18 k-points): 12 s (bands at 6 k-points) and 1.9 min (bands at 71 k-points) on 16 vCPUs.", "s-dftd3, D3 dispersion energies at several volumes (44 atoms): 1 s on 4 vCPUs (AMD EPYC).", "Together these used 54 vCPU-minutes."]}}